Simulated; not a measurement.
{"formula": "KYP4O12", "space_group": "P2_1", "property": "Pockels effect", "method": {"name": "r²SCAN perturbation theory for χ⁽²⁾, the Raman tensors, the Born charges and the vibrations at Γ, in a clamped cell at 0 K and at low optical frequency", "program": "The DFT code, with our own scripts for combining those by Veithen, Gonze and Ghosez's formula", "known_error": "In our tests on ten bulk crystals with gaps over 1.5 eV in r²SCAN, a main entry was typically 16% from the measured one and 0.6 to 1.3 times it, but three or four times off against films of AlN and GaN, and other entries were rougher."}, "notes": ["r is in Voigt's notation, with x along a, y along b and z normal to both. Symmetry gives the entries that aren't listed, and all change sign in the inverted crystal.", "Each largest value is over all polarisations of the light and directions of the field. The field's sense, which isn't given, is the one that makes r positive, and its parts' signs follow that.", "A field E changes the refractive index n by −n³rE/2.", "The electrons' and the ions' parts are given for the six largest entries only.", "The remaining notes are on the crystal's structure and ground state.", "The gap in r²SCAN is typically 20 to 30% too narrow, by our tests."], "values": {"largest_r_pm_per_V": 0.92, "largest_n3r_pm_per_V": 3.8, "largest_n3r_over_the_permittivity_along_the_field_pm_per_V": 0.58, "of_the_largest_r": {"light_polarised": "at θ = 42° from z and φ = 98° from x", "field": "at θ = 36° from z and φ = 108° from x", "electrons_part_pm_per_V": 0.14, "ions_part_pm_per_V": 0.77, "clamped_permittivity_along_the_field": 6.68}, "of_the_largest_n3r_over_the_permittivity": {"light_polarised": "at θ = 43° from z and φ = 97° from x", "field": "at θ = 27° from z and φ = 108° from x", "refractive_index": 1.605, "r_pm_per_V": 0.91, "electrons_part_pm_per_V": 0.15, "ions_part_pm_per_V": 0.76, "clamped_permittivity_along_the_field": 6.5}, "r_pm_per_V": {"r43": -0.74, "r32": -0.61, "r22": -0.38, "r41": 0.16, "r12": -0.16, "r52": 0.11, "r61": -0.06, "r63": 0.04}, "electrons_parts_pm_per_V": {"r43": -0.15, "r32": -0.15, "r22": 0.17, "r41": 0.06, "r12": -0.06, "r52": 0.06}, "ions_parts_pm_per_V": {"r43": -0.59, "r32": -0.46, "r22": -0.55, "r41": 0.11, "r12": -0.1, "r52": 0.06}, "refractive_indices_for_light_polarised": {"along b": 1.596, "at θ = 46° from z and φ = 0° from x": 1.61, "at θ = 44° from z and φ = 180° from x": 1.615}}, "structure": {"cell": {"a": 7.238, "b": 8.316, "c": 7.862, "beta": 91.64}, "sites": [["K", "2a", 0.233, -0.0131, 0.2804], ["Y", "2a", 0.2628, 0.3018, 0.7572], ["P", "2a", 0.0635, 0.9264, 0.905], ["P", "2a", 0.115, 0.5541, 0.401], ["P", "2a", 0.4014, 0.719, 0.9029], ["P", "2a", 0.4973, 0.4526, 0.3802], ["O", "2a", 0.0252, 0.709, 0.3532], ["O", "2a", 0.0355, 0.4136, 0.2793], ["O", "2a", 0.0751, 0.3984, 0.9618], ["O", "2a", 0.1103, 0.4977, 0.58], ["O", "2a", 0.18, 0.0725, 0.9281], ["O", "2a", 0.1889, 0.7692, 0.8913], ["O", "2a", 0.3235, 0.5659, 0.3421], ["O", "2a", 0.3337, 0.0548, 0.6151], ["O", "2a", 0.4137, 0.5563, 0.8265], ["O", "2a", 0.4648, 0.352, 0.5334], ["O", "2a", 0.4752, 0.7479, 0.0791], ["O", "2a", 0.4899, 0.3438, 0.2137]], "relaxed_in": "r²SCAN", "starting_structure": "a measured one from the Crystallography Open Database"}, "ground_state": {"method": "r²SCAN", "program": "dft", "energy_above_hull_meV_per_atom": 0, "magnetic_order": "none"}, "notes_on_the_results": {"notes": ["The electrons' response keeps r²SCAN's own gap, which is about 6.3 eV on its k-mesh, though a mesh can miss the band edges. The cell is clamped, as above its acoustic resonances, so the part that a piezoelectric strain adds is left out.", "The product n³r is largest for about the same light and field as r."]}, "run_times": {"this_property": ["r²SCAN DFPT Raman tensors and χ⁽²⁾ with their ground state (36 atoms, 12 k-points, 3×3×3 k-mesh for the density and further k-points of its own for the field's response): 61 s on 16 vCPUs (AMD EPYC).", "r²SCAN DFPT Γ-point phonons, permittivity and Born charges with their ground state (36 atoms, 24 k-points, further k-points of its own for the field's response): 1.8 min on 16 vCPUs (AMD EPYC).", "Together these used 44 vCPU-minutes."]}}